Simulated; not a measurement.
{"formula": "Zr5Pd4Zn", "space_group": "P4/mmm", "property": "orbital make-up of the electronic states", "method": {"name": "r²SCAN, with Löwdin's projections of the states", "program": "our DFT code", "known_error": "In our tests on 61 crystals, our DFT code and VASP agreed within 0.05 eV on a centre and 1 point on a share nine times in ten, but another choice of orbitals often changes a share by 10 to 60% of itself, and typically moves a centre by 0.1 eV, or by 0.3 for an early metal's d and 0.7 for a metal's p."}, "notes": ["Our DFT code projects the states on free atoms' orbitals, made orthogonal by Löwdin's method, and our own script averages over energy, so counts and shares are approximate.", "A shell's centre is the mean energy of the middle 80% of its filled states, over all its element's atoms, and its marks are the means around their 10% and 90% points. Its count includes its share of the bonds, so a formally empty shell has one too.", "In our tests against measurement (in arXiv:1505.05245 and arXiv:2007.11150), r²SCAN put the d states of Zn and Cd 1.6 to 3.2 eV too high.", "Energies are from the Fermi level, and states are counted down to −12 eV, or −17 for Zr 4d and Zn 3d. A shell may have gaps between its marks, so its centre is a mean and needn't be a level. Weight in a distant band can pull a mark far out, and the centre too.", "Densities of states are of both spins, and are converged to about 5%, except beside narrow peaks and in dips. Those at the Fermi level are averaged over about 0.1 eV, so beside a steep edge they take in its tail.", "The rest of the states lies in shells that aren't named, such as most elements' outer s, or in no orbital, as between the atoms. Most metals' empty p shells aren't projected on, so their neighbours' counts and shares take in part of that weight."], "structure": {"cell": {"a": 3.433, "c": 15.708}, "sites": [["Zr", "1a", 0, 0, 0], ["Zr", "2g", 0, 0, 0.1981], ["Zr", "2g", 0, 0, 0.4], ["Pd", "2h", 0.5, 0.5, 0.1015], ["Pd", "2h", 0.5, 0.5, 0.3027], ["Zn", "1d", 0.5, 0.5, 0.5]], "relaxed_in": "r²SCAN", "starting_structure": "a calculated one from the Alexandria database"}, "values": {"filled_shells": {"Zr 4d": {"electrons_per_atom": 3.0, "centre_eV": -2.26, "lower_mark_eV": -4.8, "upper_mark_eV": -0.2}, "Pd 4d": {"electrons_per_atom": 9.2, "centre_eV": -3.87, "lower_mark_eV": -4.8, "upper_mark_eV": -2.4}, "Zn 3d": {"electrons_per_atom": 9.9, "centre_eV": -7.39, "lower_mark_eV": -7.5, "upper_mark_eV": -7.3}}, "states_at_the_fermi_level_per_eV_per_atom": 0.84, "mean_states_per_eV_per_atom_in_ranges_from_the_fermi_level": {"−1.5 to 0 eV": 0.71, "−0.3 to 0 eV": 0.9, "0 to 0.3 eV": 0.98, "0 to 1.5 eV": 1.03}, "shares_at_the_fermi_level_percent": {"Zr 4d": 69, "Pd 4d": 15, "the rest": 15}, "states_at_the_fermi_level_per_eV_per_atom_of_its_element": {"Zr 4d": 1.17, "Pd 4d": 0.32, "Zn 3d": 0.01}}, "ground_state": {"method": "r²SCAN", "program": "our DFT code", "energy_above_hull_meV_per_atom": 82, "magnetic_order": "none"}, "notes_on_the_results": {"notes": ["Within 1.5 eV of the Fermi level the density of states, per eV and atom and averaged over about 0.1 eV, is highest (1.38) at +0.70 eV. Within 1.5 eV of the Fermi level it is lowest (0.55) at −1.10 eV."]}, "run_times": {"this_property": ["Our DFT code, r²SCAN single point with density of states (10 atoms, 300 k-points, 1,805-point k-mesh for the density of states): 20 s on 16 vCPUs (AMD EPYC)."]}}